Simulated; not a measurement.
{"formula": "Ni2IrPd", "space_group": "P4/mmm", "property": "altermagnetism and spin splitting", "method": {"name": "r²SCAN", "program": "dft", "known_error": "Its classing of a given order agreed with a second analysis for all 137 antiferromagnets in our tests, so it is as sure as the calculated order and structure."}, "notes": ["The values leave out spin–orbit coupling.", "The remaining notes are on the crystal's structure and ground state.", "r²SCAN can give a metal moments that are too large, or that the real one lacks, and can choose the wrong order."], "structure": {"cell": {"a": 2.668, "c": 7.121}, "sites": [["Ni", "2g", 0, 0, 0.2433], ["Ir", "1c", 0.5, 0.5, 0], ["Pd", "1d", 0.5, 0.5, 0.5]], "relaxed_in": "r²SCAN", "starting_structure": "a calculated one from the Alexandria database"}, "values": {"is_altermagnet": false, "largest_spin_moment_within_a_sphere_μB": 0.79}, "ground_state": {"method": "r²SCAN", "program": "dft", "energy_above_hull_meV_per_atom": 55, "magnetic_order": "antiferromagnetic"}, "notes_on_the_results": {"notes": ["In the calculated order, spins are opposed in all of the Ni–Ni pairs at 2.67 Å and in all at 3.46 Å. The real crystal's pattern can be another.", "It isn't an altermagnet, since a translation takes one spin's atoms to the other's, which makes the two spins' bands the same at every k-point. None of the orders that were searched is one."]}}